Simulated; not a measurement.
{"series": "Ti adatoms at a close-packed step of metals' fcc (100) faces", "what_changes": "the substrate's metal", "about": "These values are gathered from the members' own records, and the series may have further members that aren't given here. A pair of members is compared in the methods that have both. The methods disagree on it if two put it in opposite orders, each by more than any stated margin, and it's otherwise too close to tell if one is within that margin. Signs are counted likewise. A percentage is null where the mean size is within the margin. Agreement between methods doesn't show that they're right.", "quantities": [{"quantity": "energy at the step's foot, from the terrace, in eV", "methods_and_checks": ["Plane-wave PAW in the DFT code. Sites and paths were searched on a learned potential that was corrected to each member's first method, and were converged in every semilocal one, while any hybrid's values are single points. The steps lie only four to six rows apart, and wider terraces weren't tried. That, the slab's thinness and its k-mesh can each move a small value by a large part of itself. It is negative where the step's foot binds the adatom more strongly than the terrace does. It wasn't checked against measurements."], "members": [{"member": "Al(100)", "note": "Its own record lists a doubt, and the adatom is only metastable on the surface.", "r²SCAN+rVV10": -0.562, "PBEsol": -0.621, "RPBE": -0.516}, {"member": "fcc Co(100)", "RPBE": -0.436, "r²SCAN+rVV10": -0.739}, {"member": "Ni(100)", "RPBE": -0.469, "r²SCAN+rVV10": -0.441}, {"member": "Cu(100)", "r²SCAN+rVV10": -0.663, "PBEsol": -0.702, "RPBE": -0.589}, {"member": "Rh(100)", "note": "Its own record lists a doubt.", "PBEsol": -0.403, "r²SCAN+rVV10": -0.387, "RPBE": -0.339}, {"member": "Pd(100)", "note": "Its own record lists a doubt, and the adatom is only metastable on the surface.", "PBEsol": -0.473, "r²SCAN+rVV10": -0.423, "RPBE": -0.375}, {"member": "Ag(100)", "note": "Its own record lists a doubt, and the adatom is only metastable on the surface.", "r²SCAN+rVV10": -0.477, "PBEsol": -0.534, "RPBE": -0.4}, {"member": "Ir(100)", "r²SCAN+rVV10": -0.353, "PBEsol": -0.362, "RPBE": -0.294}, {"member": "Pt(100)", "note": "Its own record lists a doubt, and the adatom is only metastable on the surface.", "r²SCAN+rVV10": -0.346, "PBEsol": -0.336, "RPBE": -0.288}], "agreement": {"margin": 0.02, "RPBE against r²SCAN+rVV10": {"on_each_member's_sign": {"agree": 9, "disagree": 0}, "on_each_pair's_order": {"agree": 30, "disagree": 4, "too_close_to_tell": 2}, "mean_difference": 0.0761, "mean_absolute_difference_as_percent_of_the_mean_size": 16.9, "mean_absolute_difference_in_changes_between_members_as_percent_of_their_mean_size": 50.9}, "PBEsol against r²SCAN+rVV10": {"on_each_member's_sign": {"agree": 7, "disagree": 0}, "on_each_pair's_order": {"agree": 20, "disagree": 0, "too_close_to_tell": 1}, "mean_difference": -0.0314, "mean_absolute_difference_as_percent_of_the_mean_size": 7.5, "mean_absolute_difference_in_changes_between_members_as_percent_of_their_mean_size": 23.1}}}, {"quantity": "adsorption energy at the step's foot, in eV", "methods_and_checks": ["Plane-wave PAW in the DFT code. Sites and paths were searched on a learned potential that was corrected to each member's first method, and were converged in every semilocal one, while any hybrid's values are single points. The steps lie only four to six rows apart, and wider terraces weren't tried. That, the slab's thinness and its k-mesh can each move a small value by a large part of itself. An adsorption energy is from the clean slab and the free atom, and is negative where the atom binds. Against 26 measured adsorption energies of metal atoms, nearly all on metals, r²SCAN+rVV10's median error is 26% (0.53 eV; always guessing the measured median gives 15%), and it binds too strongly in 21. That misses our mark of 10%."], "members": [{"member": "Al(100)", "note": "Its own record lists a doubt, and the adatom is only metastable on the surface.", "r²SCAN+rVV10": -3.947, "PBEsol": -4.696, "RPBE": -3.867}, {"member": "fcc Co(100)", "RPBE": -5.314, "r²SCAN+rVV10": -5.25}, {"member": "Ni(100)", "RPBE": -5.713, "r²SCAN+rVV10": -5.764}, {"member": "Cu(100)", "r²SCAN+rVV10": -4.117, "PBEsol": -4.842, "RPBE": -3.686}, {"member": "Rh(100)", "note": "Its own record lists a doubt.", "PBEsol": -8.029, "r²SCAN+rVV10": -7.188, "RPBE": -6.759}, {"member": "Pd(100)", "note": "Its own record lists a doubt, and the adatom is only metastable on the surface.", "PBEsol": -8.006, "r²SCAN+rVV10": -7.001, "RPBE": -6.665}, {"member": "Ag(100)", "note": "Its own record lists a doubt, and the adatom is only metastable on the surface.", "r²SCAN+rVV10": -3.258, "PBEsol": -3.938, "RPBE": -2.797}, {"member": "Ir(100)", "r²SCAN+rVV10": -7.731, "PBEsol": -8.452, "RPBE": -7.214}, {"member": "Pt(100)", "note": "Its own record lists a doubt, and the adatom is only metastable on the surface.", "r²SCAN+rVV10": -7.918, "PBEsol": -8.627, "RPBE": -7.386}, {"member": "Au(100)", "note": "Its own record lists a doubt, and the adatom is only metastable on the surface.", "r²SCAN+rVV10": -4.703, "PBEsol": -5.451, "RPBE": -4.267}], "agreement": {"margin": 0.02, "all methods": {"on_each_member's_sign": {"agree": 10, "disagree": 0}, "on_each_pair's_order": {"agree": 44, "disagree": 1}}, "RPBE against r²SCAN+rVV10": {"on_each_member's_sign": {"agree": 10, "disagree": 0}, "on_each_pair's_order": {"agree": 44, "disagree": 1}, "mean_difference": 0.321, "mean_absolute_difference_as_percent_of_the_mean_size": 5.9, "mean_absolute_difference_in_changes_between_members_as_percent_of_their_mean_size": 11.9}, "PBEsol against r²SCAN+rVV10": {"on_each_member's_sign": {"agree": 8, "disagree": 0}, "on_each_pair's_order": {"agree": 28, "disagree": 0}, "mean_difference": -0.772, "mean_absolute_difference_as_percent_of_the_mean_size": 13.5, "mean_absolute_difference_in_changes_between_members_as_percent_of_their_mean_size": 4.8}}}, {"quantity": "barrier for hopping along the step's foot, in eV", "methods_and_checks": ["Plane-wave PAW in the DFT code. Sites and paths were searched on a learned potential that was corrected to each member's first method, and were converged in every semilocal one, while any hybrid's values are single points. The steps lie only four to six rows apart, and wider terraces weren't tried. That, the slab's thinness and its k-mesh can each move a small value by a large part of itself. A barrier for hopping is the highest saddle on the lowest route that was found from the adatom's lowest site to a copy of it, less that site's energy. Against 5 measured barriers along steps, r²SCAN+rVV10's median error is 35% (0.27 eV), and against 10 measured Ehrlich–Schwoebel barriers it is 0.15 eV (120% of their mean size), with 0.68 eV the worst. PBEsol's are 39% and 136%, and RPBE's 30% and 98%. Always guessing the median measured value would err by 18% and 0.05 eV (44%), so both miss our marks. It was noticed afterwards that one measured descent probably counts from a trap at the step's brink. Counted so, r²SCAN+rVV10's median error falls to 0.10 eV (85%), which still misses. Real steps have kinks, at which descent can be easier."], "members": [{"member": "fcc Co(100)", "RPBE": 0.186, "r²SCAN+rVV10": 0.118}, {"member": "Ni(100)", "RPBE": 0.377, "r²SCAN+rVV10": 0.377}, {"member": "Cu(100)", "r²SCAN+rVV10": 0.242, "PBEsol": 0.314, "RPBE": 0.254}, {"member": "Rh(100)", "note": "Its own record lists a doubt.", "PBEsol": 0.679, "r²SCAN+rVV10": 0.689, "RPBE": 0.645}, {"member": "Pd(100)", "note": "Its own record lists a doubt, and the adatom is only metastable on the surface.", "PBEsol": 0.815, "r²SCAN+rVV10": 0.81, "RPBE": 0.747}, {"member": "Ag(100)", "note": "Its own record lists a doubt, and the adatom is only metastable on the surface.", "r²SCAN+rVV10": 0.311, "PBEsol": 0.398, "RPBE": 0.307}, {"member": "Ir(100)", "r²SCAN+rVV10": 0.793, "PBEsol": 0.79, "RPBE": 0.743}, {"member": "Pt(100)", "note": "Its own record lists a doubt, and the adatom is only metastable on the surface.", "r²SCAN+rVV10": 0.953, "PBEsol": 0.962, "RPBE": 0.874}, {"member": "Au(100)", "note": "Its own record lists a doubt, and the adatom is only metastable on the surface.", "r²SCAN+rVV10": 0.515, "PBEsol": 0.643, "RPBE": 0.283}], "agreement": {"margin": 0.02, "r²SCAN+rVV10 against RPBE": {"on_each_member's_sign": {"agree": 9, "disagree": 0}, "on_each_pair's_order": {"agree": 33, "disagree": 2, "too_close_to_tell": 1}, "mean_difference": 0.0436, "mean_absolute_difference_as_percent_of_the_mean_size": 12.5, "mean_absolute_difference_in_changes_between_members_as_percent_of_their_mean_size": 30.0}, "PBEsol against RPBE": {"on_each_member's_sign": {"agree": 7, "disagree": 0}, "on_each_pair's_order": {"agree": 19, "disagree": 1, "too_close_to_tell": 1}, "mean_difference": 0.107, "mean_absolute_difference_as_percent_of_the_mean_size": 19.4, "mean_absolute_difference_in_changes_between_members_as_percent_of_their_mean_size": 33.9}}}, {"quantity": "Ehrlich–Schwoebel barrier, by a hop, in eV", "methods_and_checks": ["Plane-wave PAW in the DFT code. Sites and paths were searched on a learned potential that was corrected to each member's first method, and were converged in every semilocal one, while any hybrid's values are single points. The steps lie only four to six rows apart, and wider terraces weren't tried. That, the slab's thinness and its k-mesh can each move a small value by a large part of itself. An Ehrlich–Schwoebel barrier is the descent's saddle less that of the terrace's hop. Against 5 measured barriers along steps, r²SCAN+rVV10's median error is 35% (0.27 eV), and against 10 measured Ehrlich–Schwoebel barriers it is 0.15 eV (120% of their mean size), with 0.68 eV the worst. PBEsol's are 39% and 136%, and RPBE's 30% and 98%. Always guessing the median measured value would err by 18% and 0.05 eV (44%), so both miss our marks. It was noticed afterwards that one measured descent probably counts from a trap at the step's brink. Counted so, r²SCAN+rVV10's median error falls to 0.10 eV (85%), which still misses. Real steps have kinks, at which descent can be easier."], "members": [{"member": "fcc Co(100)", "RPBE": 0.634, "r²SCAN+rVV10": 0.483}, {"member": "Ni(100)", "RPBE": 0.718, "r²SCAN+rVV10": 1.008}, {"member": "Cu(100)", "r²SCAN+rVV10": 0.68, "PBEsol": 0.773, "RPBE": 0.605}, {"member": "Rh(100)", "note": "Its own record lists a doubt.", "PBEsol": 0.806, "r²SCAN+rVV10": 0.86, "RPBE": 0.726}, {"member": "Pd(100)", "note": "Its own record lists a doubt, and the adatom is only metastable on the surface.", "PBEsol": 0.649, "r²SCAN+rVV10": 0.747, "RPBE": 0.634}, {"member": "Ag(100)", "note": "Its own record lists a doubt, and the adatom is only metastable on the surface.", "r²SCAN+rVV10": 0.42, "PBEsol": 0.531, "RPBE": 0.349}, {"member": "Ir(100)", "r²SCAN+rVV10": 0.832, "PBEsol": 0.764, "RPBE": 0.684}, {"member": "Pt(100)", "note": "Its own record lists a doubt, and the adatom is only metastable on the surface.", "r²SCAN+rVV10": 0.503, "PBEsol": 0.485, "RPBE": 0.418}], "agreement": {"margin": 0.02, "r²SCAN+rVV10 against RPBE": {"on_each_member's_sign": {"agree": 8, "disagree": 0}, "on_each_pair's_order": {"agree": 24, "disagree": 1, "too_close_to_tell": 3}, "mean_difference": 0.0956, "mean_absolute_difference_as_percent_of_the_mean_size": 22.4, "mean_absolute_difference_in_changes_between_members_as_percent_of_their_mean_size": 84.0}, "PBEsol against RPBE": {"on_each_member's_sign": {"agree": 6, "disagree": 0}, "on_each_pair's_order": {"agree": 12, "disagree": 2, "too_close_to_tell": 1}, "mean_difference": 0.0987, "mean_absolute_difference_as_percent_of_the_mean_size": 17.3, "mean_absolute_difference_in_changes_between_members_as_percent_of_their_mean_size": 42.0}}}, {"quantity": "Ehrlich–Schwoebel barrier, by exchange, in eV", "methods_and_checks": ["Plane-wave PAW in the DFT code. Sites and paths were searched on a learned potential that was corrected to each member's first method, and were converged in every semilocal one, while any hybrid's values are single points. The steps lie only four to six rows apart, and wider terraces weren't tried. That, the slab's thinness and its k-mesh can each move a small value by a large part of itself. An Ehrlich–Schwoebel barrier is the descent's saddle less that of the terrace's hop. Against 5 measured barriers along steps, r²SCAN+rVV10's median error is 35% (0.27 eV), and against 10 measured Ehrlich–Schwoebel barriers it is 0.15 eV (120% of their mean size), with 0.68 eV the worst. PBEsol's are 39% and 136%, and RPBE's 30% and 98%. Always guessing the median measured value would err by 18% and 0.05 eV (44%), so both miss our marks. It was noticed afterwards that one measured descent probably counts from a trap at the step's brink. Counted so, r²SCAN+rVV10's median error falls to 0.10 eV (85%), which still misses. Real steps have kinks, at which descent can be easier."], "members": [{"member": "fcc Co(100)", "RPBE": 0.253}, {"member": "Ni(100)", "RPBE": 0.0, "r²SCAN+rVV10": 0.353}, {"member": "Cu(100)", "r²SCAN+rVV10": 0.209, "PBEsol": -0.027, "RPBE": -0.033}, {"member": "Rh(100)", "note": "Its own record lists a doubt.", "PBEsol": 0.325, "r²SCAN+rVV10": 0.277, "RPBE": 0.191}, {"member": "Pd(100)", "note": "Its own record lists a doubt, and the adatom is only metastable on the surface.", "PBEsol": -1.002, "r²SCAN+rVV10": -1.083, "RPBE": -1.133}, {"member": "Ag(100)", "note": "Its own record lists a doubt, and the adatom is only metastable on the surface.", "r²SCAN+rVV10": -0.116, "PBEsol": -0.264, "RPBE": -0.308}, {"member": "Ir(100)", "r²SCAN+rVV10": 0.659, "PBEsol": 0.697, "RPBE": 0.553}, {"member": "Pt(100)", "note": "Its own record lists a doubt, and the adatom is only metastable on the surface.", "r²SCAN+rVV10": -0.688, "PBEsol": -0.604, "RPBE": -0.741}], "agreement": {"margin": 0.02, "r²SCAN+rVV10 against RPBE": {"on_each_member's_sign": {"agree": 5, "disagree": 1, "too_close_to_tell": 1}, "on_each_pair's_order": {"agree": 20, "disagree": 1}, "mean_difference": 0.155, "mean_absolute_difference_as_percent_of_the_mean_size": 36.6, "mean_absolute_difference_in_changes_between_members_as_percent_of_their_mean_size": 19.3}, "PBEsol against RPBE": {"on_each_member's_sign": {"agree": 6, "disagree": 0}, "on_each_pair's_order": {"agree": 15, "disagree": 0}, "mean_difference": 0.0993, "mean_absolute_difference_as_percent_of_the_mean_size": 20.1, "mean_absolute_difference_in_changes_between_members_as_percent_of_their_mean_size": 8.5}}}]}